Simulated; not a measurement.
{"formula": "YbB4O7", "space_group": "Pmn2_1", "property": "spin–orbit splittings at the band edges", "method": {"name": "r²SCAN with spin–orbit coupling", "program": "dft", "known_error": "In our tests on 11 semiconductors with no atom heavier than tellurium, r²SCAN's split-off energies were typically 5% under the measured ones (in Carrier and Wei, arXiv:cond-mat/0403409), while its gaps are usually too narrow, and its spin splittings have had only one test against measurement (Sakano et al., arXiv:1205.3005)."}, "notes": ["The bands, and so the gap, were made self-consistent with spin–orbit coupling, with no atom moved.", "Coordinates of k are in the reciprocal axes of the conventional cell.", "The remaining notes are on the crystal's structure and ground state.", "r²SCAN binds trivalent Yb too weakly, by about 0.6 eV for each Yb atom beyond its usual error, and divalent YbCl₂ by 0.4, in our tests against measurement.", "r²SCAN puts ytterbium's filled 4f states too high, so the real gap may be much wider than r²SCAN's.", "With spin–orbit coupling a gap in r²SCAN is usually too narrow, so it needn't be nearer the real one than the gap without."], "caution": "Some of these results are doubtful; see the notes after them.", "structure": {"cell": {"a": 10.601, "b": 4.377, "c": 4.199}, "sites": [["Yb", "2a", 0, 0.2024, 0], ["B", "4b", 0.1207, 0.6734, 0.4838], ["B", "4b", 0.2492, 0.822, 0.0067], ["O", "2a", 0, 0.782, 0.5935], ["O", "4b", 0.1339, 0.723, 0.1438], ["O", "4b", 0.1384, 0.353, 0.56], ["O", "4b", 0.2248, 0.8636, 0.6478]], "relaxed_in": "r²SCAN", "starting_structure": "a calculated one from the Alexandria database"}, "values": {"r²SCAN_gap_without_the_coupling_eV": 2.29, "r²SCAN_gap_with_the_coupling_eV": 1.69, "valence_top_at": "near k = (0, 0.08, 0)", "conduction_bottom_at": "Γ", "valence_spin_splitting_meV": 6, "valence_spin_splitting_coefficient_α_eV_Å": "under 0.05", "conduction_spin_splitting_meV": 0, "conduction_spin_splitting_coefficient_α_eV_Å": 0.07}, "ground_state": {"method": "r²SCAN", "program": "dft", "energy_above_hull_meV_per_atom": 0, "magnetic_order": "none"}, "notes_on_the_results": {"notes": ["r²SCAN's gap with the coupling, 1.69 eV, is well under HSE06's, 4.94, which can make the spin splittings many times too large.", "Without the coupling, neither edge is a threefold level that lies clear of the other bands, so no split-off energy is given.", "Spins at the valence edge: the next level's spin isn't opposed to the edge's. The edge and the nearest level with an opposed spin lie 5.9 meV apart. The edge lies 0.120 Å⁻¹ from Γ, where time reversal makes them meet, and 2.9 meV higher than the band there. Near Γ they have no splitting that is linear in k, or one with a coefficient under 0.05 eV Å. The fit gives about 0.031, which is too small to be resolved here.", "Spins at the conduction edge: the band's two branches lie within 1 meV of each other. Near Γ they part by 2αk, with a linear coefficient α of 0.07 eV Å along [1 0 0], under 0.05 along [0 1 0], and next to nothing at right angles to both. The spins circle round the point at right angles to k, in Rashba's pattern. Their component along any one axis makes up at most 78% of their squared length, with each direction of k weighted by its splitting squared. Rashba's pattern makes up 92% of the spins' squared length, with the same weights."]}, "run_times": {"this_property": ["r²SCAN+SOC single point with band energies (24 atoms, 60 k-points, with a search for the band edges over many further k-points): 78 s on 16 vCPUs (Intel Xeon)."]}}